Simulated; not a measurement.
{"formula": "Sr4Al6O12S", "space_group": "I-43m", "property": "piezoelectric response", "method": {"name": "r²SCAN, from the Berry phases and stresses of strained cells, the Born charges and the vibrations at Γ, at 0 K", "program": "dft", "known_error": "In our tests of r²SCAN on three crystals like wurtzite, d₃₃ was 2 to 20% from the measured one, and a soft crystal's coefficients, or those whose electrons' and atoms' parts largely cancel, can be much further off."}, "notes": ["The coefficients are the independent ones of one domain, in Voigt's notation, with x along a and y in the plane of a and b. e is for a held strain, and d for a free crystal.", "The remaining notes are on the crystal's structure and ground state.", "The gap in r²SCAN is typically 20 to 30% too narrow, by our tests."], "structure": {"cell": {"a": 9.273}, "sites": [["Sr", "8c", 0.1848, 0.1848, 0.1848], ["Al", "12d", 0.25, 0.5, 0], ["O", "24g", 0.1522, 0.1522, 0.4474], ["S", "2a", 0, 0, 0]], "relaxed_in": "r²SCAN", "starting_structure": "a calculated one from the Materials Project"}, "values": {"largest_longitudinal_e_C_per_m2": 0.75, "largest_longitudinal_d_pC_per_N": 9.7, "largest_shear_d_pC_per_N": 16.8, "size_of_hydrostatic_d_pC_per_N": 0.0, "largest_longitudinal_g_mV_m_per_N": 104, "largest_thickness_coupling_k2_percent": 4.7, "largest_shear_thickness_coupling_k2_percent": 11.8, "largest_clamped_film_e31f_C_per_m2": 0.73, "largest_harvesting_figure_GPa": 6.2, "e_C_per_m2": {"e14": 0.65}, "d_pC_per_N": {"d14": 16.8}, "elastic_constants_GPa": {"C11": 123, "C12": 72.8, "C44": 38.9}}, "ground_state": {"method": "r²SCAN", "program": "dft", "energy_above_hull_meV_per_atom": 9, "magnetic_order": "none"}, "notes_on_the_results": {"notes": ["The longitudinal e is largest in size along [111], at +0.75 C/m². Of that, −0.01 comes from the electrons with the atoms held, and +0.76 from the atoms' shifts, to which the vibration at 63 cm⁻¹ (60% O and 32% Sr, by kinetic energy) gives +0.60.", "A plate's most nearly longitudinal thickness vibration has a coupling k² of up to 4.7%, with the plate's normal along [111]. Along it, the static permittivity with the cell held is 9.3, and the stiffness against stretching is 141 GPa. A shear thickness vibration's k² is up to 11.8%, with the normal along [110].", "In a film that its substrate holds in the plane, the transverse coefficient e₃₁,f, which is the charge on its faces for a stretch in the plane, is up to 0.73 C/m² in size, with the film's normal along (x, y, z) = (0.54, 0.54, 0.65). The harvesting figure e₃₁,f²/ε is up to 6.2 GPa, with the normal along (x, y, z) = (0.54, 0.54, 0.64), where the film's relative permittivity is 9.8.", "In size, the largest longitudinal d is 9.7 pC/N, along [111]. The largest voltage coefficient g of a plate with electrodes on its faces, which is d over the free crystal's permittivity, both along its normal, is 104 mV m/N, along [111]. The largest shear coefficient of any cut is 16.8 pC/N in size, with the field along [001], and the shear in the plane normal to the field. The crystal isn't polar, so an equal pressure on all sides gives no polarisation."]}, "run_times": {"this_property": ["r²SCAN DFPT Γ-point phonons, permittivity and Born charges with their ground state (23 atoms, 3×3×3 k-mesh, 4×4×4 k-mesh for the field's response in a reduced basis): 2.2 min on 16 vCPUs (AMD EPYC).", "r²SCAN single point with Berry-phase polarisation, 3 runs (23 atoms, 3×3×3 k-mesh): 26 to 48 s each on 4 vCPUs (AMD EPYC), summing to 1.7 min.", "Together these used 43 vCPU-minutes."]}}